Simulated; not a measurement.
{"formula": "Ru4Si3", "space_group": "Pnma", "property": "a calculation that gave no result", "of": {"calculation": "the Boltzmann equation for a metal", "settings": {"spin-orbit": false, "functional": "PBEsol"}}, "method": {"name": "An attempt at harmonic phonons and their coupling to the electrons by linear response in PBEsol, without spin–orbit coupling, and then at the Boltzmann equation", "program": "dft"}, "structure": {"cell": {"a": 5.177, "b": 4.008, "c": 17.13}, "sites": [["Ru", "4c", 0.0094, 0.25, 0.1067], ["Ru", "4c", 0.1733, 0.25, 0.5294], ["Ru", "4c", 0.3414, 0.25, 0.8361], ["Ru", "4c", 0.346, 0.25, 0.2358], ["Si", "4c", 0.0043, 0.25, 0.3965], ["Si", "4c", 0.1506, 0.25, 0.9664], ["Si", "4c", 0.377, 0.25, 0.69]], "relaxed_in": "r²SCAN", "starting_structure": "a calculated one from the Materials Project"}, "ground_state": {"method": "r²SCAN", "program": "dft", "energy_above_hull_meV_per_atom": 11, "magnetic_order": "none"}, "notes_on_the_results": {"notes": ["It was stopped before it finished. It's in PBEsol since the DFT code's linear response in r²SCAN could have outlasted the time that we give a run."]}, "run_times": {"this_calculation": ["PBEsol single point (28 atoms, 24 k-points): 12 s on 4 vCPUs (AMD EPYC).", "PBEsol single point (28 atoms, 252 k-points): 18 s on 16 vCPUs (AMD EPYC).", "PBEsol relaxation (28 atoms, 120 k-points, 6 steps): 24 s on 16 vCPUs (AMD EPYC).", "PBEsol DFPT electron–phonon coupling with its ground state, Boltzmann resistivity and Eliashberg equations, unfinished (28 atoms, 243 k-points, 9-point q-mesh): 20 h on 60 vCPUs (Intel Xeon).", "Together these used 1200 vCPU-hours."]}}